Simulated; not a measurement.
{"series": "Interstitial Ni at the dislocations of GaAs", "what_changes": "the dislocation", "about": "These values are gathered from the members' own records, and the series may have further members that aren't given here. A pair of members is compared in the methods that have both. The methods disagree on it if two put it in opposite orders, each by more than any stated margin, and it's otherwise too close to tell if one is within that margin. Signs are counted likewise. A percentage is null where the mean size is within the margin. Agreement between methods doesn't show that they're right.", "quantities": [{"quantity": "the binding energy at the best place found, with the Fermi level at mid-gap unless a note says otherwise, in eV (positive for attraction)", "methods_and_checks": ["Plane-wave PAW DFT, on periodic arrays of dislocations 1 to 4 nm apart. r²SCAN relaxed the structures, and the other methods are single points. This kind of calculation missed its small check against measurements. In Si, r²SCAN binds neutral O 44% and neutral B 90% more strongly than measured, and neutral Au 53% more weakly, though measurements average over sites. A weaker check of sites, mostly against images of nitride alloys, passed with 9 of 10: in eight cases in GaN, AlN and diamond (four from one experiment) r²SCAN puts the solute on the observed side of the core, as its size alone would, and in GaN it picks the dislocation that gathers more Al, but not the one that gathers more Mg. Binding energies in other hosts, and the charge levels, are unchecked."], "members": [{"member": "30° Shockley partial (As core)", "note": "Its charge is −1 at the core and 0 in the perfect crystal. Its record lists doubts.", "r²SCAN": 0.9, "HSE06": 0.92, "dielectric-dependent r²SCAN hybrid": 0.97}, {"member": "30° Shockley partial (Ga core)", "HSE06": 0.55, "dielectric-dependent r²SCAN hybrid": 0.58}, {"member": "90° Shockley partial (As core; double period)", "note": "Its charge is −1 at the core and 0 in the perfect crystal. Its record lists doubts.", "r²SCAN": 1.13, "HSE06": 1.07, "dielectric-dependent r²SCAN hybrid": 1.17}, {"member": "90° Shockley partial (Ga core; double period)", "note": "Its charge is +1 at the core and 0 in the perfect crystal. Its record lists doubts.", "r²SCAN": 0.91, "HSE06": 1.11, "dielectric-dependent r²SCAN hybrid": 1.0}, {"member": "Frank partial of vacancy type (As core)", "note": "Its charge is +1 at the core and 0 in the perfect crystal. Its Fermi level is 58% of the way up the gap. Its record lists doubts.", "r²SCAN": 1.07, "HSE06": 1.18, "dielectric-dependent r²SCAN hybrid": 1.18}, {"member": "Frank partial of vacancy type (Ga core)", "note": "Its charge is +1 at the core and 0 in the perfect crystal. Its record lists doubts.", "r²SCAN": 0.8, "HSE06": 0.9, "dielectric-dependent r²SCAN hybrid": 0.83}, {"member": "Lomer edge dislocation (As core)", "note": "Its Fermi level is 47% of the way up the gap. In r²SCAN the clean cell would itself take up charge at that Fermi level, so the neutral line isn't the true reference there. Its record lists other doubts.", "r²SCAN": 0.64, "HSE06": 0.56, "dielectric-dependent r²SCAN hybrid": 0.64}, {"member": "Lomer edge dislocation (Ga core)", "note": "Its charge is +1 at the core and 0 in the perfect crystal. Its Fermi level is 47% of the way up the gap. In r²SCAN the clean cell would itself take up charge at that Fermi level, so the neutral line isn't the true reference there. Its record lists other doubts."}, {"member": "perfect screw dislocation (glide set)", "r²SCAN": 1.09, "HSE06": 1.16, "dielectric-dependent r²SCAN hybrid": 1.16}, {"member": "perfect 60° dislocation (As core)", "r²SCAN": 1.22, "HSE06": 1.17, "dielectric-dependent r²SCAN hybrid": 1.23}, {"member": "perfect 60° dislocation (Ga core)", "r²SCAN": 0.85, "HSE06": 0.77, "dielectric-dependent r²SCAN hybrid": 0.78}]}]}